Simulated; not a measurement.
{"material": "amorphous B₀.₆P₀.₄O₁.₉ on monolayer WSe₂", "family": "amorphous insulators on monolayer channels", "design": {"channel": "WSe2", "host": "B", "guest": "P", "share": 0.4, "nitrogen": 0}, "what": "one periodic stack of amorphous B₀.₆P₀.₄O₁.₉ and monolayer WSe₂, with two interfaces", "formula": "W12B30H8O99P20Se24", "method": "A stack is periodic, with one perfect trigonal prismatic sheet of 12 formula units between the two faces of a film of the insulator. The film was melted and quenched alone by the learned potential PET-MAD, with every mass set to 25 u, and four hydrogens on each face, which extra anions balance (two H₂O in an oxide). Restraints kept it within 21 Å, the anions apart, and each hydrogen on an anion near its face. That potential, with D3's dispersion, laid the sheet on the film and set the stack's height. Then r²SCAN+rVV10 relaxed its atoms for up to about eight steps at Γ, and r²SCAN at one other k-point lined up the sheet and the film's middle by the potentials at their atoms. The insulator's edges are medians over 6 cells of the glass alone, which PET-MAD quenched and r²SCAN relaxed. They are from PBE0 with 1/ε∞ of exact exchange, in one snapshot of PET-MAD's zero-point and 300 K vibrations. The sheet is cut from the 2H crystal, as r²SCAN+rVV10 relaxes that. Its edges are the free sheet's in HSE06, each moved as spin–orbit coupling moves r²SCAN's. The code is our DFT code, but for the crystal, the spin–orbit shifts and the glass's ε∞, which are VASP's.", "check_against_measurements": {"summary": "This method failed its check, against 20 barriers for holes by photoemission on MoS₂ and WS₂ of one or more layers. A change of insulator was 1.31 eV off (root mean square), where 0.5 was allowed and predicting no change gives 1.28. The values were 1.0 eV off, and the worst, one each of TiO₂ and ZnO, 2.5 eV. Three changes of channel on silica were 0.95 eV off, against 0.57. Six conduction edges by internal photoemission were from 0.4 eV too low to 1.4 eV too high. These figures are from before hydrogen was tethered to the anions in the melt. The channel's gap, which the barrier for electrons subtracts, is unchecked, as are the density, the permittivity and the bonds.", "properties": {}}, "caveats": ["The barriers rest on the dipoles of the film's faces, which the potential and the assumed amount of hydrogen set, and the standard errors leave that out. The potential feels no long-range field, and nothing keeps a film unpolarised. So a stack's barriers are for the film's middle, between faces whose own can differ by 2 eV. An insulator that is grown on a sheet may meet it quite differently, and its screening of the sheet's gap isn't included.", "A stack has a gap if r²SCAN gives it over 0.3 eV at its one k-point. The others are averaged in, and the mean is unsound if they are the majority.", "By our own rule, a cell is partly crystallised if its cations' strongest Bragg peak is over half a perfect crystal's. Glassy ones have 0.15 to 0.4 of it, and some lie between.", "The hybrid's gaps of these glasses can miss those of real films by about 2 eV either way. Silica's is 9.9 eV against a measured 8.9 (Afanas'ev and Stesmans, 2000).", "The quick quench leaves defects in some films, such as molecules of water, or silicon with under four anions."], "this_stack": {"electron_barrier_ev": 4.387, "hole_barrier_ev": 3.732, "r2scan_gap_at_one_k_point_ev": 1.478}, "mean_of_all_stacks": {"electron_barrier_ev": 2.695, "hole_barrier_ev": 5.42, "percent_with_a_gap": 75.0}, "partly_crystallised": false, "strongest_bragg_peak_of_the_cations": 0.15, "closest_pair_across_without_hydrogen": {"atoms": "Se–O", "angstrom": 1.81}, "hydrogens_on_no_anion": 0, "oxygens_with_two_or_more_hydrogens": 0, "quench_ps": 14.7, "structure_from_learned_potential": {"lattice_angstrom": [[11.424, 0.0, 0.0], [-5.712, 9.894, 0.0], [0.0, 0.0, 27.471]], "sites_fractional": [["W", 0.1728, 0.6598, 0.0612], ["Se", 0.8383, 0.3277, 0.0018], ["Se", 0.8373, 0.3266, 0.1226], ["W", 0.3375, 0.9933, 0.0607], ["Se", 0.0038, 0.6588, 0.0023], ["Se", 0.0057, 0.6596, 0.1215], ["W", 0.1719, 0.1604, 0.0619], ["Se", 0.8387, 0.8265, 0.0015], ["Se", 0.8387, 0.8262, 0.1227], ["W", 0.3374, 0.4931, 0.0619], ["Se", 0.0047, 0.1597, 0.0018], ["Se", 0.0048, 0.1597, 0.1227], ["W", 0.5043, 0.8262, 0.0613], ["Se", 0.1712, 0.4922, 0.0009], ["Se", 0.1707, 0.4936, 0.1226], ["W", 0.5057, 0.3285, 0.0619], ["Se", 0.1705, 0.9936, 0.0008], ["Se", 0.1727, 0.9943, 0.122], ["W", 0.6713, 0.6594, 0.062], ["Se", 0.3385, 0.3271, 0.0013], ["Se", 0.3385, 0.327, 0.1226], ["W", 0.8384, 0.9929, 0.0621], ["Se", 0.5048, 0.6591, 0.0012], ["Se", 0.5044, 0.66, 0.1223], ["W", 0.6721, 0.1605, 0.0615], ["Se", 0.3385, 0.8265, 0.0002], ["Se", 0.3379, 0.8275, 0.1212], ["W", 0.8361, 0.4924, 0.0626], ["Se", 0.5058, 0.1616, 0.0008], ["Se", 0.5044, 0.1595, 0.1209], ["W", 0.0056, 0.8276, 0.0621], ["Se", 0.672, 0.4939, 0.0012], ["Se", 0.6715, 0.4921, 0.1234], ["W", 0.0048, 0.3265, 0.0619], ["Se", 0.6725, 0.9935, 0.0012], ["Se", 0.6706, 0.9932, 0.1219], ["O", 0.9523, 0.2995, 0.9032], ["B", 0.9942, 0.8702, 0.4323], ["O", 0.6984, 0.6528, 0.4757], ["O", 0.5011, 0.47, 0.5118], ["O", 0.0589, 0.8146, 0.3036], ["O", 0.9524, 0.4686, 0.6379], ["B", 0.298, 0.3682, 0.5873], ["O", 0.5809, 0.0308, 0.4026], ["O", 0.71, 0.4248, 0.6562], ["O", 0.9499, 0.9487, 0.4568], ["O", 0.8408, 0.4613, 0.8043], ["P", 0.1909, 0.8084, 0.4398], ["O", 0.0262, 0.0634, 0.7186], ["O", 0.5013, 0.6353, 0.7125], ["O", 0.1783, 0.3863, 0.4248], ["B", 0.0605, 0.9917, 0.7607], ["O", 0.7002, 0.4847, 0.4134], ["B", 0.0557, 0.7336, 0.2342], ["O", 0.8997, 0.105, 0.3129], ["O", 0.0839, 0.6325, 0.2489], ["O", 0.9461, 0.2904, 0.5886], ["B", 0.0719, 0.2555, 0.427], ["B", 0.4111, 0.1443, 0.2319], ["P", 0.8599, 0.4286, 0.499], ["O", 0.4433, 0.2765, 0.4612], ["O", 0.059, 0.189, 0.4697], ["O", 0.9431, 0.1567, 0.6587], ["O", 0.397, 0.7907, 0.723], ["O", 0.7038, 0.3151, 0.4944], ["P", 0.307, 0.4935, 0.2926], ["B", 0.7955, 0.0099, 0.2857], ["O", 0.3345, 0.4037, 0.2632], ["O", 0.3392, 0.5346, 0.8732], ["O", 0.8023, 0.0182, 0.2363], ["O", 0.8906, 0.7293, 0.4221], ["B", 0.2479, 0.4688, 0.388], ["O", 0.9158, 0.7273, 0.8146], ["P", 0.2671, 0.802, 0.6995], ["O", 0.3409, 0.9386, 0.4355], ["O", 0.8543, 0.3957, 0.7215], ["B", 0.5716, 0.6008, 0.4943], ["O", 0.5777, 0.7806, 0.3794], ["O", 0.2632, 0.1793, 0.398], ["O", 0.9294, 0.6973, 0.2182], ["B", 0.3243, 0.125, 0.3683], ["B", 0.6487, 0.1811, 0.5056], ["O", 0.6716, 0.2203, 0.8068], ["O", 0.3124, 0.9533, 0.7194], ["O", 0.53, 0.2609, 0.2238], ["O", 0.7491, 0.3505, 0.8845], ["P", 0.508, 0.7622, 0.7023], ["O", 0.4434, 0.1185, 0.7825], ["O", 0.1936, 0.2727, 0.561], ["O", 0.7091, 0.1378, 0.5368], ["O", 0.6531, 0.9012, 0.5324], ["O", 0.3439, 0.7195, 0.5787], ["O", 0.165, 0.8565, 0.2183], ["P", 0.1197, 0.8783, 0.3499], ["O", 0.7167, 0.248, 0.2534], ["B", 0.9756, 0.9959, 0.8493], ["P", 0.8178, 0.3971, 0.6668], ["B", 0.1661, 0.1406, 0.5562], ["O", 0.3373, 0.868, 0.6446], ["B", 0.6852, 0.8938, 0.358], ["O", 0.3842, 0.3754, 0.835], ["O", 0.0562, 0.2981, 0.7303], ["O", 0.0523, 0.4942, 0.7716], ["P", 0.4936, 0.9813, 0.445], ["P", 0.2435, 0.5719, 0.6036], ["O", 0.2452, 0.8899, 0.8087], ["O", 0.5919, 0.0445, 0.7508], ["O", 0.947, 0.3977, 0.4699], ["B", 0.5165, 0.4396, 0.8464], ["B", 0.9731, 0.437, 0.5878], ["B", 0.2948, 0.8898, 0.2299], ["O", 0.7572, 0.0415, 0.6025], ["O", 0.1498, 0.7819, 0.3831], ["O", 0.4856, 0.8546, 0.4706], ["O", 0.4392, 0.6203, 0.3138], ["O", 0.7524, 0.4301, 0.2012], ["O", 0.993, 0.2014, 0.3873], ["O", 0.321, 0.4978, 0.5893], ["B", 0.9671, 0.7788, 0.8588], ["O", 0.0633, 0.0475, 0.5301], ["O", 0.9556, 0.631, 0.7438], ["O", 0.0034, 0.7083, 0.8889], ["O", 0.5951, 0.383, 0.8283], ["B", 0.2859, 0.4134, 0.8459], ["O", 0.8544, 0.5622, 0.4875], ["P", 0.7805, 0.5993, 0.4453], ["O", 0.5179, 0.6814, 0.4999], ["O", 0.3206, 0.786, 0.2415], ["P", 0.2929, 0.9979, 0.7724], ["O", 0.1094, 0.8729, 0.459], ["B", 0.5659, 0.1273, 0.7789], ["O", 0.3789, 0.7973, 0.3423], ["O", 0.1858, 0.6944, 0.4648], ["O", 0.8843, 0.4483, 0.5552], ["B", 0.478, 0.3438, 0.5048], ["O", 0.945, 0.0859, 0.8752], ["O", 0.3858, 0.3405, 0.6121], ["B", 0.5579, 0.8159, 0.5004], ["O", 0.166, 0.2978, 0.8715], ["B", 0.9632, 0.7393, 0.768], ["O", 0.2181, 0.4269, 0.3392], ["O", 0.5258, 0.0901, 0.4855], ["O", 0.685, 0.9052, 0.3084], ["O", 0.239, 0.5883, 0.6565], ["B", 0.9206, 0.5009, 0.758], ["O", 0.0428, 0.9273, 0.382], ["O", 0.5835, 0.5516, 0.8742], ["B", 0.6623, 0.0106, 0.559], ["O", 0.4651, 0.1672, 0.6284], ["O", 0.7928, 0.9821, 0.385], ["O", 0.1145, 0.5196, 0.574], ["O", 0.0152, 0.8593, 0.7439], ["O", 0.342, 0.6032, 0.3972], ["O", 0.9992, 0.0178, 0.8019], ["P", 0.9609, 0.1473, 0.7142], ["P", 0.0842, 0.3833, 0.7795], ["O", 0.4621, 0.2232, 0.3719], ["P", 0.8475, 0.1825, 0.6221], ["B", 0.2137, 0.6613, 0.2527], ["O", 0.5215, 0.9646, 0.5825], ["O", 0.4398, 0.4395, 0.3969], ["P", 0.4317, 0.843, 0.6121], ["O", 0.4745, 0.2657, 0.544], ["O", 0.4015, 0.0182, 0.227], ["B", 0.6702, 0.3174, 0.2259], ["B", 0.0208, 0.0606, 0.4837], ["O", 0.2668, 0.0095, 0.3426], ["B", 0.6854, 0.0128, 0.7369], ["O", 0.2977, 0.1503, 0.2409], ["P", 0.4016, 0.2156, 0.5948], ["O", 0.9737, 0.8965, 0.8766], ["B", 0.8959, 0.0952, 0.363], ["P", 0.7155, 0.3603, 0.8308], ["O", 0.5174, 0.802, 0.6451], ["O", 0.7683, 0.2317, 0.654], ["P", 0.4161, 0.3048, 0.4077], ["O", 0.9806, 0.2713, 0.8152], ["O", 0.825, 0.1046, 0.74], ["O", 0.2517, 0.1049, 0.5796], ["O", 0.2317, 0.5525, 0.2631], ["O", 0.6493, 0.8884, 0.7191], ["P", 0.013, 0.242, 0.8704], ["O", 0.2103, 0.07, 0.7654], ["P", 0.4312, 0.7103, 0.3578], ["O", 0.2257, 0.4301, 0.7962], ["H", 0.8653, 0.599, 0.2188], ["H", 0.8139, 0.2976, 0.2546], ["H", 0.315, 0.242, 0.2473], ["H", 0.7179, 0.9525, 0.222], ["H", 0.2734, 0.5596, 0.8821], ["H", 0.521, 0.5827, 0.8829], ["H", 0.0378, 0.7534, 0.9195], ["H", 0.8281, 0.3366, 0.8903]]}, "structure_after_r2scan": {"lattice_angstrom": [[11.424, 0.0, 0.0], [-5.712, 9.894, 0.0], [0.0, 0.0, 27.471]], "sites_fractional": [["W", 0.1738, 0.6054, 0.0667], ["Se", 0.8401, 0.2694, 0.0061], ["Se", 0.8418, 0.269, 0.1291], ["W", 0.3408, 0.9358, 0.0668], ["Se", 0.0077, 0.6037, 0.0055], ["Se", 0.0104, 0.6052, 0.1289], ["W", 0.1727, 0.106, 0.0671], ["Se", 0.8406, 0.7709, 0.006], ["Se", 0.8441, 0.775, 0.13], ["W", 0.343, 0.437, 0.0679], ["Se", 0.0069, 0.1045, 0.0059], ["Se", 0.0072, 0.1046, 0.1287], ["W", 0.5048, 0.7683, 0.0672], ["Se", 0.1752, 0.4369, 0.007], ["Se", 0.1741, 0.4377, 0.1277], ["W", 0.4978, 0.2599, 0.0685], ["Se", 0.172, 0.9367, 0.007], ["Se", 0.1722, 0.9366, 0.1272], ["W", 0.6759, 0.6133, 0.0689], ["Se", 0.3402, 0.2701, 0.0062], ["Se", 0.3359, 0.2682, 0.1292], ["W", 0.8436, 0.9377, 0.0673], ["Se", 0.5084, 0.6041, 0.0066], ["Se", 0.5054, 0.6052, 0.1296], ["W", 0.6736, 0.1057, 0.0674], ["Se", 0.3407, 0.7701, 0.0057], ["Se", 0.3393, 0.7696, 0.1278], ["W", 0.8493, 0.4371, 0.0674], ["Se", 0.5064, 0.1028, 0.0059], ["Se", 0.5052, 0.0976, 0.1288], ["W", 0.0039, 0.7672, 0.0676], ["Se", 0.6726, 0.4369, 0.0108], ["Se", 0.6757, 0.4344, 0.1219], ["W", 0.0057, 0.2689, 0.0672], ["Se", 0.6743, 0.9372, 0.0071], ["Se", 0.6736, 0.9365, 0.1271], ["O", 0.9731, 0.3243, 0.9065], ["B", 0.9803, 0.8591, 0.4287], ["O", 0.6942, 0.6472, 0.4788], ["O", 0.4632, 0.4687, 0.482], ["O", 0.0301, 0.7807, 0.3056], ["O", 0.9266, 0.4773, 0.6412], ["B", 0.2762, 0.3756, 0.5786], ["O", 0.5674, 0.0268, 0.3975], ["O", 0.6839, 0.4143, 0.6697], ["O", 0.936, 0.9375, 0.4527], ["O", 0.8538, 0.4734, 0.8104], ["P", 0.1841, 0.8036, 0.4388], ["O", 0.0237, 0.0714, 0.7215], ["O", 0.5036, 0.6528, 0.7142], ["O", 0.1983, 0.3851, 0.4173], ["B", 0.0678, 0.0081, 0.7644], ["O", 0.6812, 0.476, 0.4156], ["B", 0.0664, 0.7548, 0.2541], ["O", 0.8728, 0.1522, 0.3083], ["O", 0.1045, 0.6499, 0.2592], ["O", 0.9287, 0.3003, 0.594], ["B", 0.0838, 0.2587, 0.4174], ["B", 0.4178, 0.1589, 0.2478], ["P", 0.8547, 0.4301, 0.5011], ["O", 0.394, 0.2628, 0.4367], ["O", 0.0734, 0.181, 0.4566], ["O", 0.929, 0.1559, 0.6615], ["O", 0.3953, 0.8033, 0.7233], ["O", 0.7006, 0.3197, 0.4923], ["P", 0.3172, 0.5048, 0.2875], ["B", 0.7623, 0.0597, 0.2829], ["O", 0.3387, 0.4032, 0.262], ["O", 0.3693, 0.5776, 0.8608], ["O", 0.7546, 0.076, 0.234], ["O", 0.8748, 0.7202, 0.418], ["B", 0.2631, 0.4751, 0.3818], ["O", 0.9556, 0.7484, 0.8248], ["P", 0.2678, 0.8208, 0.7021], ["O", 0.3307, 0.9368, 0.434], ["O", 0.8569, 0.4084, 0.7271], ["B", 0.5588, 0.6022, 0.4848], ["O", 0.5864, 0.7976, 0.3733], ["O", 0.2474, 0.1893, 0.3609], ["O", 0.9517, 0.7148, 0.2239], ["B", 0.3098, 0.1276, 0.3324], ["B", 0.6409, 0.1847, 0.5024], ["O", 0.6795, 0.2325, 0.8114], ["O", 0.3228, 0.9753, 0.721], ["O", 0.5069, 0.2708, 0.2224], ["O", 0.76, 0.3596, 0.8898], ["P", 0.5063, 0.7763, 0.7014], ["O", 0.4531, 0.1417, 0.7845], ["O", 0.158, 0.2746, 0.5606], ["O", 0.6957, 0.1378, 0.5347], ["O", 0.6425, 0.903, 0.5353], ["O", 0.3233, 0.7257, 0.5797], ["O", 0.1792, 0.8826, 0.2374], ["P", 0.1113, 0.8647, 0.3482], ["O", 0.715, 0.3284, 0.2592], ["B", 0.0102, 0.0276, 0.8539], ["P", 0.802, 0.3998, 0.6745], ["B", 0.1388, 0.1479, 0.5497], ["O", 0.3327, 0.8812, 0.6465], ["B", 0.6795, 0.9228, 0.3533], ["O", 0.4034, 0.4013, 0.8332], ["O", 0.0514, 0.3056, 0.7311], ["O", 0.0611, 0.5072, 0.7733], ["P", 0.485, 0.9844, 0.4414], ["P", 0.2235, 0.5783, 0.6049], ["O", 0.2568, 0.9123, 0.8102], ["O", 0.5913, 0.0529, 0.7566], ["O", 0.9498, 0.3965, 0.4789], ["B", 0.5347, 0.4635, 0.8462], ["B", 0.9506, 0.4453, 0.5918], ["B", 0.3064, 0.9071, 0.2424], ["O", 0.7414, 0.0514, 0.6049], ["O", 0.1426, 0.7717, 0.3819], ["O", 0.4865, 0.8663, 0.4697], ["O", 0.451, 0.6302, 0.3083], ["O", 0.7159, 0.4358, 0.1857], ["O", 0.9954, 0.2251, 0.3803], ["O", 0.296, 0.5024, 0.5869], ["B", 0.0174, 0.8152, 0.8661], ["O", 0.0294, 0.0522, 0.5266], ["O", 0.962, 0.6452, 0.7501], ["O", 0.0634, 0.756, 0.8978], ["O", 0.6084, 0.3967, 0.8343], ["B", 0.3083, 0.4456, 0.841], ["O", 0.8579, 0.564, 0.4836], ["P", 0.7702, 0.5936, 0.445], ["O", 0.5179, 0.6912, 0.4957], ["O", 0.3375, 0.8051, 0.2428], ["P", 0.3035, 0.0205, 0.7738], ["O", 0.0939, 0.8596, 0.4567], ["B", 0.5727, 0.1428, 0.7834], ["O", 0.3682, 0.7866, 0.3404], ["O", 0.1848, 0.6934, 0.4646], ["O", 0.8628, 0.4524, 0.5577], ["B", 0.4403, 0.3418, 0.4774], ["O", 0.9856, 0.1193, 0.8811], ["O", 0.3838, 0.3591, 0.59], ["B", 0.5555, 0.8237, 0.4999], ["O", 0.1937, 0.3431, 0.8732], ["B", 0.9809, 0.7565, 0.7757], ["O", 0.2217, 0.4492, 0.3328], ["O", 0.5211, 0.1009, 0.4789], ["O", 0.6612, 0.9471, 0.3058], ["O", 0.2267, 0.5935, 0.6581], ["B", 0.9287, 0.5147, 0.7629], ["O", 0.0364, 0.9176, 0.3787], ["O", 0.6051, 0.5813, 0.8705], ["B", 0.6496, 0.015, 0.5592], ["O", 0.4708, 0.1912, 0.6008], ["O", 0.7956, 0.0064, 0.3777], ["O", 0.0915, 0.5316, 0.578], ["O", 0.0214, 0.8735, 0.7504], ["O", 0.3642, 0.6044, 0.3942], ["O", 0.0125, 0.0403, 0.8057], ["P", 0.956, 0.1529, 0.7167], ["P", 0.0918, 0.3949, 0.7797], ["O", 0.4489, 0.207, 0.3536], ["P", 0.8337, 0.1882, 0.6268], ["B", 0.2319, 0.6771, 0.2537], ["O", 0.5075, 0.9676, 0.5815], ["O", 0.4456, 0.4343, 0.3679], ["P", 0.4187, 0.8484, 0.6121], ["O", 0.4447, 0.2716, 0.5178], ["O", 0.4133, 0.0406, 0.2423], ["B", 0.6445, 0.3416, 0.2227], ["B", 0.0089, 0.0546, 0.4766], ["O", 0.2493, 0.9843, 0.3324], ["B", 0.6841, 0.0245, 0.7391], ["O", 0.326, 0.176, 0.2783], ["P", 0.3926, 0.2317, 0.571], ["O", 0.0243, 0.936, 0.8806], ["B", 0.888, 0.127, 0.3566], ["P", 0.7274, 0.3725, 0.8363], ["O", 0.5037, 0.8034, 0.6439], ["O", 0.7592, 0.2355, 0.6622], ["P", 0.3961, 0.2933, 0.3808], ["O", 0.9966, 0.2886, 0.8185], ["O", 0.8236, 0.1114, 0.7452], ["O", 0.2388, 0.119, 0.5641], ["O", 0.2569, 0.5681, 0.2525], ["O", 0.6475, 0.9078, 0.7147], ["P", 0.0397, 0.2728, 0.874], ["O", 0.2184, 0.0898, 0.7665], ["P", 0.4384, 0.7144, 0.3539], ["O", 0.2368, 0.4406, 0.7915], ["H", 0.8769, 0.6301, 0.2349], ["H", 0.8121, 0.372, 0.257], ["H", 0.3343, 0.2693, 0.2744], ["H", 0.6709, 0.0011, 0.2226], ["H", 0.3109, 0.6147, 0.8651], ["H", 0.5455, 0.6182, 0.8756], ["H", 0.1126, 0.8163, 0.9242], ["H", 0.8425, 0.3513, 0.8955]]}, "definitions": "The barrier for holes is the channel's valence edge less the insulator's, and that for electrons is the insulator's conduction edge less the channel's. By our own rule, the glass's valence edge passes over one filled level for every 20 anions, which in oxides usually puts it 0.2 to 0.7 eV under the highest, and with nitrogen can put it further. Its conduction edge passes over up to as many empty levels that are spread over fewer than ten atoms.", "run_times": ["r²SCAN and HSE06 on the channel in our DFT code, 2 runs (3 to 12 atoms): 24 to 45 s each on 16 vCPUs (AMD EPYC, Intel Xeon).", "melt, quench and vibrations of the glass with PET-MAD, 6 runs (116 atoms): 2,556 to 2,947 s each on 4 vCPUs (AMD EPYC).", "r²SCAN relaxation of the glass in our DFT code, 6 runs (116 atoms): 564 to 1,702 s each on 16 vCPUs (AMD EPYC).", "levels of the glass in our DFT code, once with HSE06 and twice with dielectric-dependent PBE0, 6 runs (116 atoms): 204 to 500 s each on 16 vCPUs (AMD EPYC).", "melt and quench of the film with PET-MAD, 16 runs (157 atoms): 1,180 to 2,728 s each on 4 vCPUs (AMD EPYC, Intel Xeon).", "relaxation of the sheet on the film with PET-MAD and D3, 16 runs (193 atoms): 499 to 856 s each on 4 vCPUs (AMD EPYC).", "r²SCAN+rVV10 relaxation of the stack in our DFT code, 16 runs (193 atoms): 77 to 169 s each on 16 vCPUs (AMD EPYC, Intel Xeon)."]}